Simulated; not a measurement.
{"formula": "Cs2TcI5Br", "space_group": "I4mm", "property": "electric field gradients and quadrupole couplings", "method": {"name": "r²SCAN+rVV10", "program": "dft", "known_error": "In our tests on 74 crystals, none a known magnet or with a U, 83 quadrupole couplings lay typically 10% from the measured ones, but small ones can be far off, and in four salts with nearly degenerate d orbitals Fe's Mössbauer splittings were mostly 1.6 to 3 times too large."}, "notes": ["The gradients are for atoms at rest. Vzz is the tensor's principal value of largest size. A coupling is the size of eQVzz/h, for the isotope's tabulated quadrupole moment Q (Stone, IAEA, INDC(NDS)-0833, 2021). A site's number counts its element's sites in the structure's order.", "Spin–orbit coupling is left out, which can move the gradients at and beside I. In our tests it moved some heavy elements' by next to nothing, and Bi's in Bi₂Se₃ by over half.", "The gradients are those of the magnetic state, whose order, uneven filling of the orbitals or slight distortion can give a site a gradient or an asymmetry that the structure's symmetry forbids. Where it makes a site's atoms differ, the largest is given. An NQR line leaves out the hyperfine field of that order, which would split it.", "The remaining notes are on the crystal's structure and ground state.", "Without a U, the gap in r²SCAN+rVV10 of a compound with moments on an open d shell can be several times too narrow.", "With spin–orbit coupling a gap in r²SCAN+rVV10 is usually too narrow, so it needn't be nearer the real one than the gap without.", "r²SCAN+rVV10 can choose the wrong magnetic order, or give one to a crystal that really has none."], "structure": {"cell": {"a": 7.991, "c": 11.266}, "sites": [["Cs", "4b", 0, 0.5, 0], ["Tc", "2a", 0, 0, 0.248], ["I", "2a", 0, 0, 0.4904], ["I", "8c", 0.2429, 0.2429, 0.2497], ["Br", "2a", 0, 0, 0.0226]], "relaxed_in": "r²SCAN+rVV10", "starting_structure": "a calculated one from the Alexandria database"}, "values": {"sites": {"Cs": {"Vzz_1e21_V_per_m2": 0.71, "asymmetry": 0.23, "isotope": "133Cs", "quadrupole_coupling_size_MHz": 0.059, "highest_NQR_line_MHz": 0.013}, "Tc": {"Vzz_1e21_V_per_m2": -0.87, "asymmetry": 0.1, "isotope": "99Tc", "quadrupole_coupling_size_MHz": 2.71, "highest_NQR_line_MHz": 0.452}, "I1": {"Vzz_1e21_V_per_m2": 50.3, "asymmetry": 0.0, "isotope": "127I", "quadrupole_coupling_size_MHz": 836, "highest_NQR_line_MHz": 251}, "I2": {"Vzz_1e21_V_per_m2": 49.1, "asymmetry": 0.01, "isotope": "127I", "quadrupole_coupling_size_MHz": 816, "highest_NQR_line_MHz": 245}, "Br": {"Vzz_1e21_V_per_m2": 30.8, "asymmetry": 0.0, "Vzz_axis": "along c (towards a neighbouring Tc)", "isotope": "79Br", "quadrupole_coupling_size_MHz": 230, "highest_NQR_line_MHz": 115}}}, "ground_state": {"method": "r²SCAN+rVV10", "program": "dft", "energy_above_hull_meV_per_atom": 6, "magnetic_order": "antiferromagnetic"}, "notes_on_the_results": {"notes": ["By Löwdin's projections, Br's p orbital along the axis of Vzz holds 1.62 electrons, and the two across it 1.87 each on average. These counts move charge from anions to cations, so they compare only between sites with like neighbours, and to about 0.03 electron. In our tests such counts followed large changes of a gradient, but not always those of about 10%."]}, "run_times": {"this_property": ["r²SCAN+rVV10 single point with electric field gradients (18 atoms, 64 k-points, spin-polarised): 32 s on 16 vCPUs (AMD EPYC).", "r²SCAN+rVV10 single point (18 atoms, 64 k-points, spin-polarised): 36 s on 16 vCPUs (AMD EPYC).", "Together these used 18 vCPU-minutes."]}}